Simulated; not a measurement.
{"property": "migration barrier, by several methods", "host": "ZrO2", "host_structure": "monoclinic", "defect": "interstitial B", "charge": 3, "unpaired_electrons": 0, "definition": "The highest point of the lowest path that was found on which the guest can travel without end in at least one direction, counted from the defect's lowest form (a form is a relaxed local minimum), at a fixed charge and spin. As for diffusion in equilibrium, the path needn't pass through that form, though a guest that starts there has to get out of it first. The guest may take a host atom's site while that atom stays beside it (within 3.3 Å for the lowest form, unless the path has a lower one, and about 4.7 Å on the way, or 0.3 Å more in the larger cell). It leaves out the energy to form the defect, and any trapping at others. That path is r²SCAN's, for travel along [0 0 1]. A rough first look in r²SCAN tried the charges +3, +1 and −1. This one was taken as the lowest of those over part of the gap. It needn't be the stable one at a given Fermi level.", "in_every_method": "The structures are r²SCAN's, in fixed supercells on the host's r²SCAN lattice, and the other methods' values are at those. A method shares the doubts of those that it builds on. There is no zero-point, thermal or spin–orbit term, and the two functionals have no added dispersion term. The values are for supercells with no spin polarisation, and a state with opposite moments on two parts of the defect can be lower. A charged cell has a uniform background, and no correction, which would nearly cancel in a barrier.", "check_against_measurements": "The only measured barriers of interstitials in oxides were of H, Li and He in TiO₂, SnO₂ and In₂O₃. The methods agreed far better with each other than with those. The search can miss a lower form or path, which no later method would mend, and a measured barrier can include trapping or be along a harder direction.", "methods": [{"method": "r²SCAN", "program": "dft", "how": "Plane-wave PAW DFT, on the host's r²SCAN lattice, with the supercell fixed and all atoms free. Forms were relaxed from many starts and joined by climbing-image elastic bands, in r²SCAN at 420 eV, in 96 sites with one mean-value k-point. The search then went on from its low forms and hops in 240 sites with the Γ point. In all it took 141 relaxations and 126 bands in r²SCAN. r²SCAN's barrier is from single points on the deciding structures, at 520 eV with one mean-value k-point. Those runs were made earlier, and aren't among the times below.", "known_error": "It missed 5 measured barriers in oxides by 0.42 eV on average (at worst 1.16 too low).", "barrier_eV": 0.6}, {"method": "HSE06", "program": "dft", "how": "r²SCAN's value, plus the change from r²SCAN to HSE06 in self-consistent single points, in 96 sites at 520 eV with one mean-value k-point.", "known_error": "It missed 5 measured barriers in oxides by 0.44 eV on average (at worst 1.17 too low).", "barrier_eV": 0.79}, {"method": "RPA+ on r²SCAN's orbitals", "program": "dft", "how": "r²SCAN's value, plus the change from r²SCAN to exact exchange with random-phase correlation and a local short-range correction, evaluated once on r²SCAN's orbitals. That is for the whole cell of 96 sites at 500 eV, without the cores' correlation, at the one k-point (½, ½, 0).", "known_error": "It missed 5 measured barriers in oxides by 0.47 eV on average (at worst 1.16 too low). Another k-point moved its change by up to 0.24 eV in a test with a small gap, and by 0.03 or less in four others.", "barrier_eV": 0.59, "each_run_with_its_scf": ["27.1 minutes on 32 vCPUs, with 28 GiB", "27.4 minutes on 32 vCPUs, with 28 GiB"]}, {"method": "RPA+ on HSE06's orbitals", "program": "dft", "how": "HSE06's value, plus the change from HSE06 to exact exchange with random-phase correlation and a local short-range correction, evaluated once on HSE06's orbitals. That is for the whole cell of 96 sites at 500 eV, without the cores' correlation, at the one k-point (½, ½, 0).", "known_error": "It missed 5 measured barriers in oxides by 0.47 eV on average (at worst 1.16 too low). Other k-points moved its change by up to 0.05 eV in five hops in Si and Ge.", "barrier_eV": 0.61, "each_run_with_its_scf": ["32.5 minutes on 32 vCPUs, with 40 GiB", "39.9 minutes on 32 vCPUs, with 40 GiB"]}, {"method": "CCSD(T) embedded in RPA+", "program": "dft", "how": "The value in RPA+ on HSE06's orbitals, plus the change when coupled cluster with singles, doubles and perturbative triples replaces it for 56 electrons on and around 1 B, 5 O and 2 Zr, in the same cell and at the same k-point. It keeps about 8 to 11 virtual natural orbitals for each occupied one, with an MP2 correction for more. The rest of the crystal stays in RPA+.", "known_error": "It missed 5 measured barriers in oxides by 0.46 eV on average (at worst 1.13 too low). A larger region or more virtual orbitals moved it by up to 0.03 eV in five simple closed-shell hops.", "barrier_eV": 0.67, "each_run_with_its_scf_and_rpa": ["69.8 minutes on 32 vCPUs, with 40 GiB", "74.8 minutes on 32 vCPUs, with 40 GiB"]}], "warnings_in_those_runs": {"correlation_precision": "With these settings, the correlated method runs partly below double precision."}, "structures": {"about": "r²SCAN's places in the smaller cell, in Å, of the atoms near the change, at the minimum and then at the saddle, where like atoms are paired by nearness. The saddle needn't lie beside the minimum, so the arrows needn't show a single hop, and an atom's periodic image may be nearer to the guest than the place that is shown. A star marks CCSD(T)'s region.", "unit_cell_ang": [[5.154, 0.0, 0.0], [0.0, 5.226, 0.0], [-0.872, 0.0, 5.259]], "supercell_ang": [[-1.744, 0.0, 10.518], [9.436, 0.0, 5.259], [-0.872, 10.451, 5.259]], "atoms": ["B* 0.00 0.00 0.00 → 0.23 0.83 -0.75", "O* 0.60 0.74 1.07 → 0.76 1.07 0.52", "O* 0.92 0.11 -1.20 → 1.02 -0.02 -1.53", "O* -1.36 0.38 -0.39 → -1.19 0.65 -0.74", "O* 0.11 -1.46 0.25 → 0.15 -1.73 0.15", "O* 0.59 2.60 -2.48 → 0.49 2.32 -2.14", "Zr* 2.19 -0.78 0.50 → 1.97 -0.82 0.43", "Zr* -0.69 -1.22 -1.97 → -0.70 -1.29 -1.90", "Zr -1.11 2.11 0.97 → -1.16 2.11 0.97", "Zr 2.32 1.53 -2.20 → 2.45 1.56 -2.24", "O 0.15 3.47 0.15 → 0.03 3.62 0.26", "O -1.31 0.36 -3.18 → -1.29 0.28 -3.27", "O -2.13 0.42 2.12 → -2.09 0.40 2.00", "O -2.08 -2.24 -0.80 → -2.18 -2.22 -0.78", "O 3.45 0.45 -0.58 → 3.42 0.43 -0.61", "O -2.20 2.93 -0.74 → -2.26 2.97 -0.72"]}, "run_times": ["r²SCAN single point, in the DFT code, 2 runs (97 atoms): 12 s each on 16 vCPUs (AMD EPYC).", "HSE06 single point, in the DFT code, 2 runs (97 atoms): 55 to 61 s each on 16 vCPUs (AMD EPYC).", "RPA+ single point on r²SCAN's orbitals, in the DFT code, 2 runs (97 atoms): 1,630 to 1,649 s each on 32 vCPUs (AMD EPYC).", "RPA+ single point on HSE06's orbitals, in the DFT code, 2 runs (97 atoms): 1,955 to 2,398 s each on 32 vCPUs (AMD EPYC).", "CCSD(T) within RPA+ single point on HSE06's orbitals, in the DFT code, 2 runs (97 atoms): 4,190 to 4,492 s each on 32 vCPUs (AMD EPYC)."]}